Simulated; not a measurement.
{"formula": "Cu2In2Hf3Se8", "space_group": "C2/m", "property": "relaxed structure and formation energy", "method": {"name": "r²SCAN", "program": "dft", "known_error": "On compounds other than oxides and halides in our tests, it missed measured formation enthalpies by 0.06 eV per atom and volumes by 1.6% on average. Its competing phases and elements may have used any of our builds. Put on one zero, their energies agreed within 0.13 meV per atom in nine of ten, but about one magnetic run in fifty ended in another state."}, "notes": ["A learned potential took the relaxation's first steps, and DFT finished it. No distortion of lower symmetry was looked for, except any that an order of spins or orbitals brings, so the crystal may be unstable against one.", "The values with spin–orbit coupling rest on a further run, with no atom moved. All the others leave it out.", "The hull is built from a list of measured and predicted phases of these elements, in the same method. Most of those were relaxed by a learned potential and then loosely by DFT, which in a few left the potential's cell as it was.", "In our tests the cohesive energies of 22 transition metals missed by 0.4 eV per atom on average, and a compound carries its elements' errors in proportion.", "A label such as Hf1 counts that element's sites, in the structure's order.", "Our list of phases has no other structure of this formula, so none was compared.", "r²SCAN puts Cu's and Ag's filled d levels too high, so such a compound's gap is typically 0.6 to 1.1 eV too narrow, and can close."], "structure": {"cell": {"a": 14.643, "b": 3.802, "c": 14.287, "beta": 113.23}, "sites": [["Cu", "4i", 0.4539, 0, 0.8021], ["In", "4i", 0.1614, 0, 0.7911], ["Hf", "2a", 0, 0, 0], ["Hf", "4i", 0.158, 0, 0.378], ["Se", "4i", 0.148, 0, 0.1881], ["Se", "4i", 0.2007, 0, 0.5807], ["Se", "4i", 0.3951, 0, 0.0468], ["Se", "4i", 0.4778, 0, 0.6452]], "relaxed_in": "r²SCAN", "before_relaxation": {"source": "a calculated one from the Open Quantum Materials Database", "space_group": "C2/m", "cell": {"a": 14.741, "b": 3.8, "c": 14.382, "beta": 114.04}, "sites": [["Cu", "4i", 0.4557, 0, 0.8029], ["In", "4i", 0.1631, 0, 0.7976], ["Hf", "2a", 0, 0, 0], ["Hf", "4i", 0.1572, 0, 0.3788], ["Se", "4i", 0.1485, 0, 0.1891], ["Se", "4i", 0.2011, 0, 0.581], ["Se", "4i", 0.3923, 0, 0.0428], ["Se", "4i", 0.4798, 0, 0.646]]}}, "values": {"formation_energy_eV_per_atom": -1.063, "energy_above_hull_meV_per_atom": 51, "cohesive_energy_eV_per_atom": 4.52, "band_gap_eV": 0.81, "gap_is_direct": false, "least_direct_gap_eV": 0.91, "density_g_per_cm3": 6.93, "volume_Å3_per_atom": 24.36, "magnetic_order": "none", "formation_energy_with_spin_orbit_eV_per_atom": -1.059, "band_gap_with_spin_orbit_eV": 0.76, "least_direct_gap_with_spin_orbit_eV": 0.85, "dimensions_of_bonding": 3, "is_polar": false, "nearest_neighbours_Å": {"Cu–Se": 2.4, "Hf–Se": 2.66, "In–Se": 3.28}, "neighbours": {"Cu": "4 Se (2 at 2.40 and 2 at 2.45 Å), 4 Hf (2 at 3.10 and 2 at 3.25 Å) and 2 In at 3.64 Å [CuSe₄ tetrahedron, angles 102 to 115°]", "In": "8 Se (7 at 3.28 to 3.34 and 1 at 3.90 Å), 2 Cu at 3.64 Å and 2 In at 3.80 Å [1 more Se at 4.66 Å]", "Hf1": "6 Se (4 at 2.69 and 2 at 2.71 Å) and 4 Cu at 3.25 Å [HfSe₆ octahedron, angles 86 to 94°]", "Hf2": "6 Se at 2.66 to 2.71 Å and 2 Cu at 3.10 Å [HfSe₆ octahedron, angles 86 to 98°]", "Se1": "2 Cu at 2.45 Å, 2 Hf at 2.66 and 2.71 Å and 2 In at 3.29 Å", "Se2": "3 Hf (2 at 2.70 and 1 at 2.71 Å) and 1 In at 3.28 Å", "Se3": "1 Cu at 2.40 Å, 2 Hf at 2.69 Å and 3 In (2 at 3.34 and 1 at 3.90 Å)", "Se4": "1 Cu at 2.40 Å, 2 Hf at 2.68 Å and 2 In at 3.28 Å"}, "shortest_distances_of_other_pairs_Å": {"Cu–Cu": 3.8, "Hf–Hf": 3.8}, "lowest_mixture_of_other_formulas": [{"formula": "HfSe2", "space_group": "P-3m1", "share_of_atoms": 0.6, "formation_energy_eV_per_atom": -1.554, "structure_is_from": "the Materials Project"}, {"formula": "InSe", "space_group": "P6_3/mmc", "share_of_atoms": 0.267, "formation_energy_eV_per_atom": -0.682, "structure_is_from": "the Materials Project"}, {"formula": "Cu", "share_of_atoms": 0.133}], "energy_above_that_mixture_meV_per_atom": 51}, "notes_on_the_results": {"notes": ["Through its 4 Se, Cu shares edges with 3 In and 4 Hf, and corners with 2 Cu (Cu–Se–Cu 102°) and 3 In. Through its 8 Se, In shares faces with 2 In, edges with 3 Cu, 2 In and 6 Hf, and corners with 3 Cu and 5 Hf. Through its 6 Se, Hf1 shares edges with 4 Cu, 6 In and 2 Hf, and corners with 4 In and 2 Hf (Hf–Se–Hf 136°). Through its 6 Se, Hf2 shares edges with 2 Cu, 3 In and 4 Hf, and corners with 3 In and 1 Hf (Hf–Se–Hf 136°).", "The formation energy is relative to fcc Cu, tetragonal In, hcp Hf and trigonal Se.", "No moments survive from a start with parallel spins.", "The band gap is indirect, from the zone-boundary point k = (1, 0, −0.5) to the zone-boundary point k = (0, 0, 0.5). The least direct gap lies at a point near k = (0.67, 0, −0.33). Here k is in the reciprocal axes of the conventional cell."]}, "run_times": {"relaxation_and_ground_state": ["The learned potential PET-MAD, first guess at the structure, which DFT may not use (15 atoms): 8 s on 4 vCPUs (AMD EPYC).", "r²SCAN single point, 2 runs (15 atoms): 30 s (40 k-points) and 56 s (36 k-points, spin-polarised) on 4 vCPUs (Intel Xeon).", "r²SCAN single point (15 atoms, 192 k-points): 25 s on 16 vCPUs (Intel Xeon).", "r²SCAN relaxation, 2 runs (15 atoms): 18 s (120 k-points, 2 steps) and 44 s (64 k-points, 9 steps) on 16 vCPUs (Intel Xeon).", "r²SCAN single point with band energies, 2 runs (15 atoms, 80 k-points): 31 s (bands at 35 k-points) and 51 s (bands at 131 k-points) on 16 vCPUs (Intel Xeon).", "r²SCAN+SOC single point with band energies (15 atoms, 40 k-points, bands at 11 k-points): 38 s on 16 vCPUs (Intel Xeon).", "Together these used 61 vCPU-minutes."]}}